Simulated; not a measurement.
{"guest": "B", "face": "Ta(110)", "about": "B in place of Ta, from the face inwards. That bears on whether it gathers at the face of a growing film of Ta, or is buried in it.", "method": "Plane-wave PAW DFT in VASP 6.6.1, with its usual datasets at 450 eV. rev-vdW-DF2 made the structures, from the proposals of the learned potential PET-MAD. RPBE, BEEF-vdW and r²SCAN+rVV10 are single points on those, with all lengths scaled to each one's own lattice. The face is an ideal one, in a small cell with no other defect, and energies are electronic unless they say otherwise. The slab is Ta48, 11.6 Å thick with its lowest 16 atoms held, in a cell of 0.62 nm² by 25.2 Å. Its k-mesh is 3×3 for structures and 4×4 shifted for energies, which are extrapolated from a Gaussian smearing of 0.2 eV, and have a dipole correction. The slab's runs have no spin, and each state was tested for a magnet from one start in rev-vdW-DF2. Against rev-vdW-DF2's, lengths are +1.2% in RPBE, +0.7% in BEEF-vdW, +0.1% in r²SCAN+rVV10. The guest is counted from BH3 less 3/2 H2, in the gas, and the atom that it replaces from solid Ta.", "search": "One Ta atom was replaced in each of 3 of its planes. At each site, PET-MAD relaxed 32 starts up to 1.5 Å off the site, and DFT the lowest one or two that stayed within 2.4 Å of it and left the other atoms on theirs. Any structure in which whole planes of the film had slid was set aside, even if lower, since these values are for the unfaulted film. The guest may be lower between the atoms, on top of the face, or where a neighbour has filled the site, none of which is sought here, and nor is any barrier.", "known_errors": ["Our check against measurements, mostly quoted ones, had only lone atoms in pure metals, with no halogen and only two on a lattice site. It added the interstitials' zero-point energies. For the deepest H's energy against the enthalpy of solution in the bulk, in 14 cases (H), rev-vdW-DF2 was off by a mean 0.11 eV (24% of their mean size), and by 21% in the changes between them, which met our mark. The first figure is 42% in RPBE, 52% in BEEF-vdW and 23% in r²SCAN+rVV10. For the face's state against the deepest, beside the enthalpy of segregation, in 15 cases (C, S, Si and H), rev-vdW-DF2 was off by a mean 0.29 eV (23% of their mean size), and by 56% in the changes between them, which missed our mark. The first figure is 25% in RPBE, 25% in BEEF-vdW and 30% in r²SCAN+rVV10. Those on a lattice site were off by 0.70 eV (50%) and 0.75 eV (79%), against measurements that we had marked beforehand as weak.", "In random samples, the differences between a case's states and tops moved by a mean 0.01 eV (1% of their mean size) and at most 0.10 eV, in 174 cases, with two more k-points each way in rev-vdW-DF2. Lone atoms' formation energies then moved by a mean 0.01 eV (1% of their mean size) and at most 0.14 eV, in 171 cases. The Bader charges' grid wasn't tested.", "Our DFT code, a second code with its own datasets, differed on the energies between states and tops by a mean 0.02 eV (1% of their mean size) and at most 0.14 eV, in 122 cases, and in r²SCAN+rVV10 by a mean 0.02 eV (1% of their mean size) and at most 0.15 eV, in 122 cases. It didn't repeat the formation energies.", "On lattice sites, a larger slab moved those differences in rev-vdW-DF2 by a mean 0.11 eV (13% of their mean size) and at most 0.53 eV, in 18 cases, and the formation energies by a mean 0.09 eV (5% of their mean size) and at most 0.59 eV, in 20 cases.", "Between the atoms, a larger slab moved those differences in rev-vdW-DF2 by a mean 0.08 eV (4% of their mean size) and at most 0.37 eV, in 9 cases, and the formation energies by a mean 0.05 eV (4% of their mean size) and at most 0.20 eV, in 9 cases.", "With three times the starts, on the same potential, 1 of 119 states and 1 of 15 tops were new or over 0.05 eV lower."], "sites": [{"site_under_the_outermost_atoms_Å": 0.0, "the_guest_lies": "beside or over the vacancy, rather than in it", "formation_energy_eV": {"rev-vdW-DF2": -0.46, "RPBE": -0.28, "BEEF-vdW": -0.32, "r²SCAN+rVV10": -0.48, "range": "0.20 eV, 52% of their mean size", "signs": "agree"}, "energy_over_that_at_4.6_Å_eV": {"rev-vdW-DF2": -1.08, "RPBE": -1.22, "BEEF-vdW": -1.26, "r²SCAN+rVV10": -1.25, "range": "0.18 eV, 15% of their mean size", "signs": "agree"}, "in_rev-vdW-DF2": {"move_off_the_site_Å": 0.94, "height_over_the_clean_face's_outermost_atoms_Å": -0.58, "nearest_neighbours_Å": {"Ta": [2.33, 2.33, 2.37, 2.37, 2.39]}, "bader_charge_e": -1.17, "largest_move_of_a_film_atom_Å": 0.09, "it_and_its_neighbours_Å": "B 0.00 0.00 -0.58; Ta 0.41 -2.23 -0.03; Ta -2.24 -0.35 -0.03; Ta -0.91 1.52 -2.16; Ta 1.74 -0.35 -2.16; Ta -0.96 -1.35 -2.31"}}, {"site_under_the_outermost_atoms_Å": 2.2, "the_guest_lies": "in the site", "formation_energy_eV": {"rev-vdW-DF2": 0.07, "RPBE": 0.28, "BEEF-vdW": 0.29, "r²SCAN+rVV10": 0.08, "range": "0.22 eV, 122% of their mean size", "signs": "agree"}, "energy_over_that_at_4.6_Å_eV": {"rev-vdW-DF2": -0.55, "RPBE": -0.66, "BEEF-vdW": -0.65, "r²SCAN+rVV10": -0.69, "range": "0.14 eV, 22% of their mean size", "signs": "agree"}, "in_rev-vdW-DF2": {"move_off_the_site_Å": 0.73, "height_over_the_clean_face's_outermost_atoms_Å": -2.73, "nearest_neighbours_Å": {"Ta": [2.27, 2.31, 2.48, 2.48, 2.68, 2.7, 2.73]}, "bader_charge_e": -1.18, "largest_move_of_a_film_atom_Å": 1.2, "it_and_its_neighbours_Å": "B 0.00 0.00 -2.73; Ta 0.93 -0.66 -4.69; Ta -1.27 0.90 -1.02; Ta 2.05 1.30 -2.24; Ta -0.54 -2.37 -2.24; Ta 2.17 -1.53 -2.34; Ta -1.74 1.23 -4.39; Ta 0.83 -0.59 -0.20"}}, {"site_under_the_outermost_atoms_Å": 4.6, "the_guest_lies": "in the site", "formation_energy_eV": {"rev-vdW-DF2": 0.62, "RPBE": 0.94, "BEEF-vdW": 0.94, "r²SCAN+rVV10": 0.76, "range": "0.32 eV, 39% of their mean size", "signs": "agree"}, "in_rev-vdW-DF2": {"move_off_the_site_Å": 0.54, "height_over_the_clean_face's_outermost_atoms_Å": -4.31, "nearest_neighbours_Å": {"Ta": [2.49, 2.49, 2.55, 2.55, 2.68, 3.03, 3.03]}, "bader_charge_e": -1.07, "largest_move_of_a_film_atom_Å": 0.19, "it_and_its_neighbours_Å": "B 0.00 0.00 -4.31; Ta -2.41 -0.55 -4.65; Ta 0.29 -2.45 -4.65; Ta -1.05 1.31 -2.39; Ta 1.59 -0.56 -2.39; Ta -1.07 -1.52 -2.37; Ta -1.02 1.29 -6.85; Ta 1.56 -0.53 -6.85"}}], "doubts": ["Some of these results are doubtful; see the notes after them."], "notes_on_the_results": {"doubts": ["The state at 2.2 Å has one of the film's atoms 1.2 Å off its site, so its energy includes that rearrangement."]}, "run_times": ["rev-vdW-DF2 single points on a crystal at several volumes in VASP (1 atoms): 398 s on 16 vCPUs (AMD EPYC).", "RPBE single points on a crystal at several volumes in VASP (1 atoms): 25 s on 16 vCPUs (AMD EPYC).", "BEEF-vdW single points on a crystal at several volumes in VASP (1 atoms): 386 s on 16 vCPUs (AMD EPYC).", "r²SCAN+rVV10 single points on a crystal at several volumes in VASP (1 atoms): 97 s on 16 vCPUs (AMD EPYC).", "a search with the learned potential PET-MAD, 4 runs (48 atoms): 24 to 69 s each on 16 vCPUs (AMD EPYC, Intel Xeon).", "rev-vdW-DF2 relaxation of a slab in VASP, with the learned potential PET-MAD choosing the steps, 6 runs (48 atoms): 658 to 1,103 s each on 16 vCPUs (AMD EPYC, Intel Xeon).", "rev-vdW-DF2 single point on a slab in VASP, with Bader's charges by critic2, 4 runs (48 atoms): 451 to 662 s each on 16 vCPUs (AMD EPYC).", "RPBE, BEEF-vdW and r²SCAN+rVV10 single points on a slab in VASP, 4 runs (48 atoms): 1,823 to 2,128 s each on 16 vCPUs (AMD EPYC, Intel Xeon).", "rev-vdW-DF2 test for spin in VASP, 4 runs (48 atoms): 993 to 1,576 s each on 16 vCPUs (AMD EPYC).", "rev-vdW-DF2 relaxation of a molecule, and its single points in four functionals, in VASP, 2 runs (2 to 4 atoms): 132 to 462 s each on 16 vCPUs (AMD EPYC)."]}